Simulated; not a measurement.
{"formula": "ZnVO3", "space_group": "Cmcm", "property": "lattice thermal conductivity", "of": {"temperature_K": 300}, "method": {"name": "the phonons' Boltzmann equation with three-phonon, four-phonon and isotope scattering but none by spins, and wave-like tunnelling between branches, on forces from r²SCAN+U", "program": "The DFT code, phono3py 4.13 and FourPhonon 1.3, with our own scripts for the force constants", "known_error": "In our test of r²SCAN near 300 K on 44 crystals that are bonded in three dimensions, it lay typically 13% above single crystals' measured values and 50% above polycrystals', and one in ten was off by a factor of 2. None of those was a metal or a magnet, or held hydrogen."}, "notes": ["The crystal is taken as perfectly ordered, and any mixing of its elements on one kind of site, as in a solid solution, would usually lower the conductivity, and greatly if their masses differ widely.", "The conductivity is a mean over directions, for the perfect lattice as it is at 0 K, whether or not that survives to this temperature.", "The force constants were fitted to the forces in 128 randomly displaced supercells, with Born charges found by perturbation theory with PBEsol+U, on the crystal as relaxed in that, with a U of 2.4 eV on V.", "The forces are those of the ferromagnetic state that was calculated, at 0 K. Heat that the spins carry is left out, and so is their scattering of phonons. That scattering would lower the lattice's part, above all where the spins are disordered. In our test at 300 K, MnF₂, MnO and MnTe, and NiO and Fe₂O₃ with a U, came out at 0.7 to 1.4 times their measured conductivities, but Cr₂O₃ at 3.4 times.", "The strongest bonds set the cubic forces' share, which says little of a loosely held atom.", "The carriers' medians are weighted by the heat that each mode carries, and that of the free path needn't be the product of the other two. These medians follow whichever modes still carry the heat, so more scattering can raise them.", "Branches are counted from the lowest at each wavevector.", "The phonons' mesh has 810 wavevectors, and a listed mode's share of the heat is that of all its equivalent wavevectors together. The modes nearest Γ also stand for the longer waves that the mesh misses, so their shares, and those of the lowest frequencies, depend on the mesh. The four-phonon rates are sampled at random, so the lifetime and share of a mode that is scattered mostly that way can be far off.", "Tunnelling between branches is in the conductivity, and is left out of the shares of the heat and of the medians.", "The grains' walls are taken to scatter every phonon. The values by axis within one grain have the bulk crystal's tunnelling.", "An element's sites are numbered in the order in which the structure lists them.", "The heat capacity and the diffusivity too are the vibrations' alone.", "Wavevectors q are in the reciprocal axes of the conventional cell. After ≡ comes the shortest equivalent one.", "The remaining notes are on the crystal's structure and ground state.", "r²SCAN+U can choose the wrong magnetic order, or give one to a crystal that really has none.", "A U can give moments to a compound with one d electron that really has none, as it does the metal SrVO₃, and VO₂, whose ions really pair."], "caution": "The crystal's structure or ground state is in some doubt; see the notes after the results.", "structure": {"cell": {"a": 5.266, "b": 10.141, "c": 5.217}, "sites": [["Zn", "4c", 0, 0.0775, 0.25], ["V", "4c", 0, 0.4281, 0.25], ["O", "4c", 0, 0.2653, 0.25], ["O", "8e", 0.2639, 0, 0]], "relaxed_in": "r²SCAN+U (U = 1 eV on V)", "starting_structure": "a guess, made by putting other elements into another crystal's structure, and relaxing or resizing it with learned potentials"}, "values": {"conductivity_W_per_m_K": 6.6, "conductivity_by_axis_W_per_m_K": {"a": 6.6, "b": 5.2, "c": 8.1}, "isotopically_pure_conductivity_W_per_m_K": 6.7, "conductivity_in_100_nm_grains_W_per_m_K": 4.5, "conductivity_by_axis_within_one_100_nm_grain_W_per_m_K": {"a": 4.2, "b": 3.4, "c": 6.0}, "frequency_below_which_heat_is_carried_in_100_nm_grains_cm-1": {"50%": 72, "90%": 463}, "percent_of_heat_by_the_lowest_three_branches_in_100_nm_grains": 65, "lattice_thermal_diffusivity_mm2_per_s": 3.0, "isochoric_heat_capacity_MJ_per_m3_K": 2.24, "heat_carriers": {"median_free_path_nm": 41, "median_speed_km_per_s": 3.8, "median_lifetime_ps": 10, "percent_of_heat_capacity_that_carries_half_the_heat": 0.86}, "frequency_below_which_heat_is_carried_cm-1": {"50%": 60, "90%": 355}, "percent_of_heat_by_frequency_cm-1": {"0 to 100": 76, "100 to 200": 9, "200 to 300": 4, "300 to 400": 4, "400 to 500": 3, "500 to 600": 3, "over 600": 2}, "percent_of_heat_by_branch": {"1": 19, "2": 43, "3": 14, "4": 3, "5": 3, "6": 0, "7 to 30": 17}, "modes_that_carry_the_most_heat": [{"branch": 2, "at": "q = (1/9, 1/5, 1/9)", "equivalent_wavevectors": 8, "frequency_cm-1": 48, "speed_km_per_s": 4.2, "lifetime_ps": 50, "percent_of_heat": 5.9}, {"branch": 2, "at": "q = (1/9, 0, 1/9)", "equivalent_wavevectors": 4, "frequency_cm-1": 45, "speed_km_per_s": 4.3, "lifetime_ps": 50, "percent_of_heat": 3.6}, {"branch": 2, "at": "q = (1/9, 1/5, 0)", "equivalent_wavevectors": 4, "frequency_cm-1": 37, "speed_km_per_s": 3.8, "lifetime_ps": 49, "percent_of_heat": 2.7}, {"branch": 2, "at": "q = (0, 1/5, 1/9)", "equivalent_wavevectors": 4, "frequency_cm-1": 38, "speed_km_per_s": 3.9, "lifetime_ps": 39, "percent_of_heat": 2.3}, {"branch": 3, "at": "q = (0, 0, 1/9)", "equivalent_wavevectors": 2, "frequency_cm-1": 54, "speed_km_per_s": 7.2, "lifetime_ps": 18, "percent_of_heat": 2.1}, {"branch": 1, "at": "q = (1/9, 1/5, 1/9)", "equivalent_wavevectors": 8, "frequency_cm-1": 36, "speed_km_per_s": 3.1, "lifetime_ps": 32, "percent_of_heat": 2.1}, {"branch": 3, "at": "q = (1/9, 0, 0)", "equivalent_wavevectors": 2, "frequency_cm-1": 52, "speed_km_per_s": 7.1, "lifetime_ps": 19, "percent_of_heat": 2.1}, {"branch": 2, "at": "q = (1/9, 2/5, 1/9)", "equivalent_wavevectors": 8, "frequency_cm-1": 54, "speed_km_per_s": 3.9, "lifetime_ps": 23, "percent_of_heat": 2.0}], "heat_capacity_weighted_anharmonic_linewidth_percent_of_frequency": 3.9, "cubic_forces_at_classical_thermal_displacements_percent_of_harmonic": 15, "four_phonon_percent_of_heat_carrying_phonons_scattering": 19, "tunnelling_percent_of_conductivity": 6}, "ground_state": {"method": "r²SCAN+U", "program": "dft", "energy_above_hull_meV_per_atom": 5, "magnetic_order": "ferromagnetic", "kind_of_order_is_decided_in_this_method": false}, "notes_on_the_results": {"notes": ["The conductivity would be 27% higher without four-phonon scattering, and 1% lower in the relaxation-time approximation.", "Our own correction for the longest sound waves, which phono3py's mesh samples poorly, gives 12% of the conductivity.", "Tunnelling isn't calculated again for the mean values without four-phonon scattering, with one isotope of each element and in grains, but is held at 0.39 W/(m K).", "By the fitted force constants, the lowest optical mode at Γ is 81 cm⁻¹, moving the atoms mostly along a, with 75% of its kinetic energy on O (56% on O1 and 19% on O2), 14% on Zn and 11% on V; and the lowest mode of the waves that double the cell, at the zone-boundary point q = (1, 0, 0) ≡ (0, 1, 0), is 47 cm⁻¹, moving the atoms mostly along c, with 49% of its kinetic energy on Zn, 28% on V and 23% on O (19% on O2).", "A separate calculation of its harmonic spectrum, by frozen waves, found no imaginary mode at its own wavevectors.", "The remaining notes are on the crystal's structure and ground state.", "The magnetic order is undecided, since the lowest states are too close to rank with confidence.", "The gap depends on the order: in r²SCAN+U and on the same k-points, another state, with opposed spins and no net moment, has a gap that is 0.19 eV wider."]}, "run_times": {"this_property": ["Drawing of randomly displaced supercells: 2 s on 4 vCPUs (AMD EPYC).", "r²SCAN+U single point, 128 runs (spin-polarised): from 11 s (50 atoms, 4 k-points) to 68 s (50 atoms, 9 k-points) on 16 vCPUs, summing to 39 min.", "r²SCAN+U single point, 4 runs (30 atoms, 9 k-points, spin-polarised): 27 to 30 s each on 4 vCPUs (AMD EPYC), summing to 1.9 min.", "PBEsol+U single point, 5 runs (10 atoms, spin-polarised): from 6 s (72 k-points) to 18 s (300 k-points) on 4 vCPUs (AMD EPYC), summing to 48 s.", "PBEsol+U search for the lowest filling of the orbitals, 2 runs (10 atoms, 3×3×3 k-mesh, spin-polarised, light settings): 4 to 5 s each on 4 vCPUs (AMD EPYC).", "PBEsol+U relaxation (10 atoms, 72 k-points, spin-polarised, 5 steps): 11 s on 4 vCPUs (AMD EPYC).", "PBEsol+U single point with band energies (10 atoms, 300 k-points, bands at 91 k-points, spin-polarised): 11 s on 16 vCPUs (AMD EPYC).", "PBEsol+U single point with band energies, 2 runs (10 atoms, 300 k-points, spin-polarised): 16 s (bands at 7 k-points) and 19 s (bands at 42 k-points) on 4 vCPUs (AMD EPYC).", "PBEsol+U DFPT permittivity and Born charges with their ground state (10 atoms, 5×5×5 k-mesh, 6×6×6 k-mesh for the field's response in a reduced basis, 800-point k-mesh for the sum of the electric susceptibility, spin-polarised): 2.2 min on 16 vCPUs (AMD EPYC).", "phono3py and FourPhonon, phonon Boltzmann transport with three-phonon scattering and randomly sampled four-phonon processes, after a fit of force constants to given forces (10 atoms, 810 three-phonon q-points): 2.8 min on 16 vCPUs (AMD EPYC).", "Together these used 12 vCPU-hours."]}}